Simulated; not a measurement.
{"formula": "BaLaCdTaO6", "space_group": "Cm", "property": "effective masses", "method": {"name": "r²SCAN without spin–orbit coupling or phonons, as the bare bands' conductivity masses, averaged over each edge's carriers at 300 K", "program": "The DFT code and BoltzTraP2 26.3.1", "known_error": "In our tests against HSE06 with spin–orbit coupling, r²SCAN's mean masses were 8% off for the electrons of 12 semiconductors and 13% off for the holes of nine, which were mostly too light."}, "notes": ["A carrier's mass is the harmonic mean over directions.", "The distance to the next band is the least at one k-point, among the states within 0.1 eV of the edge.", "Spin–orbit coupling on its heavy atoms can change the masses markedly.", "Coordinates of k are in the reciprocal axes of the conventional cell.", "The remaining notes are on the crystal's structure and ground state.", "In a wide-gap oxide of Ti, V, Nb, Ta, Mo or W, the gap in r²SCAN is typically 0 to 15% below the measured edge of absorption, by our tests."], "values": {"electron_mass_mₑ": 1.8, "electron_masses_by_direction_mₑ": {"along b": 0.87, "at 16° from a": 2.9, "at 16° from the normal to the ab plane": 7.2}, "electron_density_of_states_mass_mₑ": 3.9, "effective_density_of_conduction_states_at_300_K_per_cm3": 2e+20, "conduction_bottom_at": "near k = (0.76, 0, −0.71)", "distance_to_the_next_conduction_band_eV": 0.12, "hole_mass_mₑ": 1.3, "hole_masses_by_direction_mₑ": {"along b": 0.86, "at 4° from c": 0.94, "at 4° from the normal to the bc plane": 23}, "hole_density_of_states_mass_mₑ": 2.5, "effective_density_of_valence_states_at_300_K_per_cm3": 9.8e+19, "valence_top_at": "zone-boundary point k = (1, 0, −0.5)", "distance_to_the_next_valence_band_eV": 0.07}, "structure": {"cell": {"a": 10.1, "b": 5.89, "c": 5.916, "beta": 124.93}, "sites": [["Ba", "2a", 0, 0, 0], ["La", "2a", 0.498, 0, 0.4728], ["Cd", "2a", 0.2508, 0, 0.7444], ["Ta", "2a", 0.7494, 0, 0.2474], ["O", "2a", 0.5193, 0, 0.899], ["O", "2a", 0.9775, 0, 0.545], ["O", "4b", 0.1904, 0.2793, 0.4349], ["O", "4b", 0.2966, 0.2463, 0.0833]], "relaxed_in": "r²SCAN", "starting_structure": "a calculated one from the Alexandria database"}, "ground_state": {"method": "r²SCAN", "program": "dft", "energy_above_hull_meV_per_atom": 32, "magnetic_order": "none"}, "run_times": {"this_property": ["r²SCAN single point with band energies, 2 runs (10 atoms, 4×4×4 k-mesh): 16 s (bands at 100 k-points) and 16 s (bands at 1 k-point) on 4 vCPUs (Intel Xeon).", "r²SCAN single point with band energies, 4 runs (10 atoms, 4×4×4 k-mesh): from 10 s (bands at 260 k-points) to 15 s (bands at 280 k-points) on 16 vCPUs (Intel Xeon), summing to 51 s.", "BoltzTraP2, band interpolation and Boltzmann transport (10 atoms, 6 bands, 608 irreducible k-points): 18 s on 4 vCPUs (AMD EPYC).", "Together these used 17 vCPU-minutes."]}}